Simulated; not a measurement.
{"formula": "ZrTi3Cu2", "space_group": "P4mm", "property": "surface energy and work function", "of": {"face": "(1 0 0)", "termination": "half a plane of Ti2Cu, with ZrTiCu at 1.50 Å beneath it as cut"}, "method": {"name": "r²SCAN on a slab", "program": "dft", "known_error": "In our r²SCAN tests, work functions were 0.2 eV too low on average and up to 0.7 (37 faces of 16 crystals), and five elements' mean surface energies within 21% of measurement; compounds' are untested."}, "notes": ["The surface stress is rough: in our test on one face of a metal, it went from 0.8 to 1.9 N/m with the mesh and the thickness.", "The cut leaves half of one plane on each side, and a face that ends in a whole plane can have very different values.", "The cut breaks 18.6 Ti–Cu (2.63 to 2.69 Å), 15.5 Ti–Ti (2.80 to 3.01 Å), 6.2 Cu–Cu (3.01 Å), 6.2 Zr–Cu (2.92 Å), 6.2 Zr–Ti (2.98 Å) and 3.1 Zr–Zr (3.01 Å) bonds per nm², for the two new faces together.", "The slab is bare and stoichiometric. A learned potential (PET-OMat) chose its cut and starting positions, from which r²SCAN relaxed it. A reconstruction may have been missed, and no other thickness was tried."], "values": {"surface_energy_J_per_m2": 2.2, "work_function_eV": 3.67, "tensile_surface_stress_averaged_over_directions_N_per_m": 2.4, "outer_atoms_move_out_from_slab_middle_A": {"Ti": -0.16, "Cu": -0.24}}, "structure": {"cell": {"a": 3.01, "c": 10.715}, "sites": [["Zr", "1a", 0, 0, 0], ["Ti", "1a", 0, 0, 0.3302], ["Ti", "1b", 0.5, 0.5, 0.4993], ["Ti", "1b", 0.5, 0.5, 0.805], ["Cu", "1a", 0, 0, 0.6527], ["Cu", "1b", 0.5, 0.5, 0.1859]], "relaxed_in": "r²SCAN", "starting_structure": "a calculated one from the Open Quantum Materials Database", "slab": {"atoms": 60, "thickness_A": 15.1, "surface_cell": {"a": 3.01, "b": 21.43, "gamma": 90.0}}}, "ground_state": {"method": "r²SCAN", "program": "dft", "energy_above_hull_meV_per_atom": 16, "magnetic_order": "none"}, "notes_on_the_results": {"notes": ["Another cut of this face gives 2.2 J/m², as the mean of its two sides."]}, "run_times": {"this_property": ["The learned potential PET-OMat, first guess at the structure, which DFT may not use (6 atoms): 9 s on 4 vCPUs (AMD EPYC).", "The learned potential PET-OMat, screening and relaxations of candidate slabs, 3 runs (at most 112 atoms): from 51 s (1 face) to 3.4 min (14 faces) on 16 vCPUs (AMD EPYC), summing to 5.1 min.", "r²SCAN relaxation in a fixed cell, 2 runs (6 atoms, 144 k-points, cell with vacuum): 25 s (4 steps) and 43 s (5 steps) on 4 vCPUs (Intel Xeon).", "r²SCAN relaxation in a fixed cell, 4 runs (cell with vacuum): from 2.2 min to 7.4 min (both of those: 60 atoms, 24 k-points, 6 steps) on 16 vCPUs, summing to 16 min.", "r²SCAN single point, 5 runs (6 atoms): from 22 s (324 k-points, cell with vacuum) to 2.6 min (2,376 k-points) on 4 vCPUs (Intel Xeon), summing to 6.0 min.", "r²SCAN single point, 6 runs: from 27 s (12 atoms, 1,242 k-points) to 3.6 min (60 atoms, 54 k-points, cell with vacuum) on 16 vCPUs, summing to 8.8 min.", "Together these used 8.5 vCPU-hours.", "These runs were for 6 cuts of its faces together."]}}